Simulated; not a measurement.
{"formula": "IrIn2Sn", "space_group": "Cmcm", "property": "optical response and colour of a metal", "method": {"name": "r²SCAN", "program": "dft", "known_error": "In our tests on 21 metals, its reflectance near 633 nm missed the measured one by 4 percentage points in the median, but by 19 to 28 in copper, TiN and AuAl₂, and in an earlier test by 38 in VN."}, "notes": ["The spectrum is that of independent particles, without local fields or spin–orbit coupling. The free electrons' damping isn't calculated, but taken as 0.1 eV. The transitions between bands are smeared by 0.1 eV, and their lifetimes, which would smooth peaks and dips, are left out.", "A reflectance is a flat surface's at normal incidence, and the colour is that of its mirror reflection in daylight. They and ε are means over polarisations. The film is free-standing and has that mean ε, and the sunlight is AM1.5G. The sphere is far smaller than the wavelength, and a value for a range is a mean over photon energy.", "The lowest plasmon is taken as the first energy at which ε₁ rises through zero with an ε₂ under 2, or under 5 if that zero is sharp. The strongest peak of energy loss can lie far higher. Over 8 eV ε₁ often grazes zero, so the plasmon can be many eV wide, and another zero could have counted. Its energy hasn't been tested against measurement.", "The remaining notes are on the crystal's structure and ground state.", "r²SCAN puts grey tin, the reference for Sn, about 0.1 eV per atom too far below white tin, the metal (against the real difference in Mehl et al., arXiv:2010.07168). So a metal's formation energy can be about 0.1 eV too high for each Sn atom, as our fit to measured intermetallics also finds, with a wide scatter. That changes its energy above the hull only where elemental Sn is a competing phase."], "values": {"unscreened_plasma_energy_of_free_electrons_eV": 4.1, "least_unscreened_plasma_energy_over_polarisations_eV": 3.7, "polarisation_of_plasmon_and_onset": "along a", "lowest_plasmon_eV": 13.65, "interband_onset_eV": null, "reflectance_percent": {"450 nm": 54, "550 nm": 57, "633 nm": 58, "650 nm": 58}, "permittivity_at_633_nm": {"ε1": 0.41, "ε2": 26}, "interband_ε2": {"0.5 eV": 26, "0.75 eV": 37, "1 eV": 52, "1.25 eV": 37, "1.5 eV": 31, "2 eV": 25, "3 eV": 19, "5 eV": 9.5}, "colour_CIELAB": {"L*": 80, "a*": -1, "b*": 2, "C*": 2}, "sunlight_absorbed_by_an_opaque_piece_percent": 41, "daylight_through_a_10_nm_film_percent": 18, "width_of_hyperbolic_range_eV": 0.0, "absorption_of_a_small_sphere_in_water_um2_per_um3": {"400 to 700 nm": 12, "700 to 1350 nm": 4.1}, "mean_interband_ε2_from_800_to_2500_nm": 38}, "structure": {"cell": {"a": 3.974, "b": 9.443, "c": 9.027}, "sites": [["Ir", "4c", 0, 0.2231, 0.25], ["In", "8f", 0, 0.3586, 0.5489], ["Sn", "4c", 0, 0.9295, 0.25]], "relaxed_in": "r²SCAN", "starting_structure": "a calculated one from the Alexandria database"}, "ground_state": {"method": "r²SCAN", "program": "dft", "energy_above_hull_meV_per_atom": 124, "magnetic_order": "none"}, "notes_on_the_results": {"notes": ["The free electrons' plasma energy is 4.10 eV (4.6 along a, 3.9 along b and 3.7 along c). The plasmon is given for light polarised along a, where the crystal conducts best. That polarisation's ε₁ first rises through zero at 0.67 eV, but with an ε₂ of 42 that is too damped to count as a plasmon. The lowest zero that is sharp, or has little loss, is the plasmon at 13.65 eV.", "Up to 8 eV, the mean ε₂ of the transitions between bands has a local peak of 52 at 1.0 eV. For light polarised along a, the ε₂ of the transitions between bands is already over 1 at 0.3 eV, the lowest energy that is looked at, so no onset is given. A clear window, in which it stays under 1 just above the plasmon, is looked for only where the plasmon lies under 5 eV.", "At 633 nm, by axis, ε is −2.2 + 27i along a, −3.0 + 29i along b and 6.4 + 23i along c. Depending on the polarisation, it reflects 60% along a, 61% along b and 53% along c, a contrast of 9 points by the unrounded values.", "The absorption of a small sphere of it in water has no strong, clear peak between 0.5 and 5 eV, but rises to 54 μm² per μm³ by 5 eV. The sphere's plasmon needs ε₁ near −3.5 and a small ε₂.", "From 1.81 eV to 3.30 eV, ε₁ is negative for one polarisation and positive for another, and that is the widest of several such stretches. But to count as hyperbolic it has to be larger in size than ε₂ in both, and no such range is 0.05 eV wide. Within that stretch it comes nearest at 2.68 eV, where ε is −4.1 + 16i along a, −6.1 + 21i along b and 4.8 + 19i along c."]}, "run_times": {"this_property": ["r²SCAN single point with independent-particle optics (8 atoms, 384 k-points, 192-point k-mesh for the optics, 117 bands, k·p interpolation between the k-points): 50 s on 4 vCPUs (AMD EPYC)."]}}